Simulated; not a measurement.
{"formula": "Sr3CaSe4", "space_group": "Cmmm", "property": "refractive index and optical absorption", "method": {"name": "r²SCAN+rVV10 by independent particles, moved to HSE06's gap, without excitons, local fields, phonons or spin–orbit coupling", "program": "dft", "known_error": "In our tests on 54 crystals with direct gaps over 1.2 eV, it missed the refractive index measured below the gap by 3% on average, while Abbe numbers were about a quarter too high, and absorption near the edge was often only half the measured."}, "notes": ["The onsets share the error of HSE06's gap. In our tests on 150 semiconductors to which it gave 1 to 4 eV, HSE06 missed the measured gap by 0.3 eV on average, and was up to about 1 eV too narrow in ionic ones.", "The remaining notes are on the crystal's structure and ground state.", "The gap in r²SCAN+rVV10 is typically 20 to 30% too narrow, by our tests."], "caution": "Some of these results are doubtful; see the notes after them.", "values": {"refractive_index_at_long_wavelengths": 2.19, "electronic_permittivity": 4.81, "refractive_index_at_589_nm": 2.3, "birefringence_at_long_wavelengths": 0.001, "birefringence_at_589_nm": 0.001, "abbe_number": 15, "onset_of_direct_absorption_at_1_per_μm_eV": 3.66, "onset_above_band_gap_eV": 0.64, "onset_of_direct_absorption_at_10_per_μm_eV": 3.83, "direct_absorption_at_589_nm_per_μm": 0, "efficiency_of_an_ideal_solar_cell_0.5_μm_thick_by_direct_absorption_percent": 0.7}, "structure": {"cell": {"a": 8.717, "b": 12.323, "c": 4.357}, "sites": [["Sr", "2a", 0, 0, 0], ["Sr", "4f", 0.25, 0.25, 0.5], ["Ca", "2b", 0.5, 0, 0], ["Se", "4h", 0.2585, 0, 0.5], ["Se", "4i", 0, 0.2544, 0]], "relaxed_in": "r²SCAN+rVV10", "starting_structure": "a calculated one from the Alexandria database"}, "ground_state": {"method": "r²SCAN+rVV10", "program": "dft", "energy_above_hull_meV_per_atom": 12, "magnetic_order": "none"}, "notes_on_the_results": {"notes": ["Every transition is moved up by 0.48 eV, which makes the least direct gap 3.03 eV, as in HSE06. That is also its band gap, to within 0.02 eV.", "The transition across r²SCAN+rVV10's least direct gap, at Γ, is weak: its Kane energy 2|p|²/m is 0.02 eV, as a mean over polarisations (0.02 along a, 0.00 along b and 0.04 along c). That is summed over the 3 transitions within about 0.03 eV of the lowest. The first transition at that point whose mean Kane energy is 1 eV or more lies 0.68 eV higher.", "Direct absorption that is under 1 per μm, but can still matter in a thick piece, begins at the least direct gap of 3.03 eV.", "The polarisations' onsets lie close together: their spread, from where one reaches 1 per μm to where all do, is 0.05 eV.", "Up to 10 eV, the mean ε₂, smoothed, has peaks of 7.6 at 6.7 eV and 6.8 at 7.5 eV.", "Sunlight (AM1.5G) offers 1.7 mA/cm² above the band gap of 3.02 eV, of which a film 500 nm thick on a mirror, with no reflection at its front, absorbs 0.3. With only the radiative loss of a perfect absorber with that gap, a film's efficiency would be 0.7%.", "Spin–orbit coupling, which is left out, narrows the least direct gap by 0.14 eV, and may move the onsets by as much."]}, "run_times": {"this_property": ["HSE06 single point with band energies (8 atoms, 54 k-points, bands at 3 k-points): 29 s on 16 vCPUs (AMD EPYC).", "r²SCAN+rVV10 single point with independent-particle optics, 2 runs (8 atoms, 80 k-points): 19 s (1 k-point for the optics, 38 empty bands) and 3.9 min (62 empty bands) on 4 vCPUs (AMD EPYC).", "Together these used 24 vCPU-minutes."]}}